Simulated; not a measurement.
{"formula": "Ti6BAs2", "space_group": "P-62m", "property": "relaxed structure and formation energy", "method": {"name": "r²SCAN", "program": "dft", "known_error": "On compounds other than oxides and halides in our tests, it missed measured formation enthalpies by 0.06 eV per atom and volumes by 1.6% on average. Its competing phases and elements may have used any of our builds. Put on one zero, their energies agreed within 0.13 meV per atom in nine of ten, but about one magnetic run in fifty ended in another state."}, "notes": ["A learned potential took the relaxation's first steps, and DFT finished it. No distortion of lower symmetry was looked for, except any that an order of spins or orbitals brings, so the crystal may be unstable against one.", "The hull is built from a list of measured and predicted phases of these elements, in the same method. Most of those were relaxed by a learned potential and then loosely by DFT, which in a few left the potential's cell as it was.", "In our tests the cohesive energies of 22 transition metals missed by 0.4 eV per atom on average, and a compound carries its elements' errors in proportion.", "The states at the Fermi level are averaged over about 0.1 eV.", "A label such as Ti1 counts that element's sites, in the structure's order.", "Our list of phases has no other structure of this formula, so none was compared."], "values": {"formation_energy_eV_per_atom": -0.884, "energy_above_hull_meV_per_atom": 0, "cohesive_energy_eV_per_atom": 5.33, "band_gap_eV": 0.0, "states_at_fermi_level_per_eV_per_atom": 0.35, "unenhanced_sommerfeld_coefficient_mJ_per_K2_per_mol_of_atoms": 0.83, "density_g_per_cm3": 5.59, "volume_Å3_per_atom": 14.78, "magnetic_order": "none", "dimensions_of_bonding": 3, "is_polar": false, "nearest_neighbours_Å": {"Ti–B": 2.33, "Ti–As": 2.62}, "neighbours": {"Ti1": "1 B at 2.66 Å, 4 As at 2.67 Å and 8 Ti (4 at 2.88, 2 at 3.00 and 2 at 3.43 Å)", "Ti2": "2 B at 2.33 Å (95° apart), 2 As at 2.62 Å and 10 Ti (8 at 2.72 to 3.00 and 2 at 3.43 Å) [TiB₂As₂ tetrahedron, angles 95 to 117°]", "B": "9 Ti (6 at 2.33 and 3 at 2.66 Å) [BTi₉ tricapped trigonal prism]", "As": "9 Ti (3 at 2.62 and 6 at 2.67 Å)"}, "lowest_mixture_of_other_formulas": [{"formula": "Ti3As", "space_group": "P4_2/n", "share_of_atoms": 0.444, "formation_energy_eV_per_atom": -0.739, "structure_is_from": "the Materials Project"}, {"formula": "Ti2As", "space_group": "Pnma", "share_of_atoms": 0.333, "formation_energy_eV_per_atom": -0.938, "structure_is_from": "OQMD"}, {"formula": "TiB", "space_group": "Pnma", "share_of_atoms": 0.222, "formation_energy_eV_per_atom": -0.893, "structure_is_from": "the Materials Project"}], "energy_above_that_mixture_meV_per_atom": -45}, "structure": {"cell": {"a": 6.692, "c": 3.43}, "sites": [["Ti", "3f", 0.397, 0, 0], ["Ti", "3g", 0.7653, 0, 0.5], ["B", "1a", 0, 0, 0], ["As", "2d", "1/3", "2/3", 0.5]], "relaxed_in": "r²SCAN", "before_relaxation": {"source": "a calculated one from the Open Quantum Materials Database", "space_group": "P-62m", "cell": {"a": 6.71, "c": 3.427}, "sites": [["Ti", "3f", 0.3952, 0, 0], ["Ti", "3g", 0.7659, 0, 0.5], ["B", "1a", 0, 0, 0], ["As", "2d", "1/3", "2/3", 0.5]]}}, "notes_on_the_results": {"notes": ["Through its 4 As, Ti1 shares edges with 8 Ti, and corners with 16 Ti (Ti–As–Ti 66 to 140°). Through its 2 As, Ti2 shares edges with 2 Ti, and corners with 12 Ti (Ti–As–Ti 66 to 140°). That count leaves out B.", "The formation energy is relative to ω-Ti (lower in r²SCAN than its usual form), α-rhombohedral B and black As (not its usual form).", "The relaxed crystal is itself among the listed phases, one from OQMD.", "No lower state came from starting with parallel or opposed spins."]}, "run_times": {"relaxation_and_ground_state": ["The learned potential PET-MAD, first guess at the structure, which DFT may not use (9 atoms): 11 s on 4 vCPUs (Intel Xeon).", "r²SCAN single point, 9 runs: from 7 s (9 atoms, 270 k-points, light settings) to 51 s (18 atoms, 135 k-points, spin-polarised, light settings) on 4 vCPUs, summing to 3.1 min.", "r²SCAN single point, 3 runs (18 atoms, 180 k-points, spin-polarised, light settings): 15 to 33 s each on 16 vCPUs, summing to 70 s.", "r²SCAN relaxation (9 atoms, 396 k-points, 6 steps): 53 s on 4 vCPUs (AMD EPYC 7R43).", "r²SCAN relaxation (9 atoms, 896 k-points, 6 steps): 11 s on 16 vCPUs (AMD EPYC).", "r²SCAN single point with band energies (9 atoms, 432 k-points, bands at 158 k-points): 30 s on 4 vCPUs (Intel Xeon 6975P-C).", "Together these used 40 vCPU-minutes."]}}